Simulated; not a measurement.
{"material": "amorphous Al₆₀Zn₂₇P₁₃ oxide", "nominal_atomic_percent": {"Al": 24.05, "O": 59.92, "P": 5.21, "Zn": 10.82}, "how_its_cells_were_made": "The learned potential PET-MAD-S 1.6 cooled 6 melts of about 100 atoms (starting temperature 3000 to 3700 K) at 66 to 81 K/ps, with its pressure corrected to DFT's, to 45% of their starting temperature, and then to 300 K in a few ps. VASP, in r²SCAN+rVV10 without spin, then relaxed each glass's atoms and volume at 0 K. Springs kept the hot anions from pairing. So fast a quench leaves more disorder than a real glass has, and the composition may really crystallise or unmix.", "cell": "Number 4 of 6. One cell's values scatter about the glass's.", "atoms_in_the_cell": {"Al": 25, "O": 61, "P": 5, "Zn": 11}, "structure": {"method": "A learned potential's quench, last relaxed in r²SCAN+rVV10 by our DFT code.", "cubic_cell_side_angstrom": 10.696, "positions_angstrom": {"Al": [[5.76, 1.6, 6.91], [5.22, 7.22, 5.74], [1.12, 7.88, 8.05], [7.04, 7.52, 3.49], [3.25, 0.73, 4.89], [0.22, 0.87, 5.85], [3.69, 3.71, 7.9], [10.32, 3.43, 0.7], [1.56, 9.55, 10.27], [5.67, 6.14, 8.07], [7.97, 2.02, 9.51], [3.74, 7.57, 3.41], [6.38, 1.12, 1.41], [3.75, 4.83, 3.9], [8.29, 9.22, 2.14], [1.59, 8.89, 5.19], [1.94, 3.47, 5.23], [6.9, 4.73, 5.15], [10.43, 6.82, 0.52], [7.23, 6.72, 0.24], [8.84, 5.5, 2.55], [9.5, 10.03, 8.63], [1.74, 5.29, 9.86], [5.33, 2.58, 4.3], [9.49, 0.25, 0.64]], "O": [[0.29, 3.83, 6.06], [3.73, 6.42, 4.92], [0.21, 9.96, 5.1], [1.38, 2.87, 0.57], [4.52, 2.23, 7.96], [4.41, 7.33, 7.38], [7.75, 0.04, 1.52], [6.18, 5.82, 6.34], [1.04, 8.0, 0.36], [9.52, 1.49, 4.89], [8.59, 4.2, 5.66], [9.95, 9.65, 1.83], [5.43, 7.8, 4.03], [4.85, 4.75, 8.7], [1.88, 7.99, 3.65], [0.04, 10.41, 10.06], [0.25, 5.16, 0.09], [3.02, 5.9, 0.15], [3.86, 8.79, 2.16], [7.67, 5.23, 1.22], [6.44, 2.98, 5.66], [3.86, 6.04, 2.43], [6.71, 2.25, 0.05], [8.54, 0.4, 9.78], [5.35, 6.75, 0.47], [1.75, 1.66, 5.45], [3.58, 3.03, 4.24], [7.29, 2.06, 7.9], [10.14, 6.71, 2.29], [9.5, 2.95, 9.79], [3.0, 9.83, 5.69], [1.88, 1.35, 9.26], [6.96, 6.6, 9.11], [4.92, 0.16, 1.35], [7.43, 0.08, 6.0], [2.4, 3.73, 9.22], [5.57, 10.4, 7.55], [5.56, 4.48, 3.89], [7.7, 5.92, 3.87], [2.26, 9.1, 8.72], [1.93, 4.72, 3.94], [7.91, 9.36, 7.99], [3.14, 0.3, 3.16], [6.47, 8.45, 6.23], [2.92, 4.28, 6.49], [4.88, 1.13, 5.34], [10.17, 6.06, 5.1], [1.48, 7.67, 6.37], [8.93, 7.23, 10.5], [2.47, 10.34, 0.88], [3.75, 2.17, 0.04], [4.84, 4.34, 0.94], [8.13, 8.86, 3.85], [6.26, 2.2, 2.8], [10.19, 0.63, 7.45], [7.31, 7.82, 1.75], [9.77, 4.02, 2.41], [10.2, 8.42, 8.29], [9.88, 1.77, 1.39], [1.65, 6.28, 8.49], [9.66, 5.49, 7.51]], "P": [[9.91, 4.96, 6.12], [4.3, 5.77, 0.92], [3.63, 10.27, 1.9], [2.38, 2.42, 10.21], [6.85, 9.71, 6.96]], "Zn": [[5.23, 3.14, 9.89], [0.82, 8.7, 2.21], [8.82, 6.98, 8.51], [9.61, 2.26, 3.19], [8.94, 10.12, 4.91], [8.3, 2.28, 6.25], [3.78, 9.31, 7.52], [6.43, 4.0, 2.02], [0.03, 1.7, 8.98], [0.75, 6.13, 3.67], [2.69, 6.2, 6.7]]}}, "density": {"method": "The volume that VASP's r²SCAN+rVV10 gave after the learned potential's quench.", "known_error": "It was 4% from the measured density (root mean square) in 45 oxide glasses and dense films.", "g_per_cm3": 3.43}, "thermal_conductivity": {"method": "Calculated by the harmonic theory of Allen and Feldman, in r²SCAN+rVV10 without spin, by our plane-wave PAW DFT code. That relaxed the cell's atoms again at its volume, to 0.003 eV/Å, and found its force constants by perturbation theory, at 500 eV and Γ. They were interpolated to 4×4×4 wavevectors, with the long-ranged forces of the Born charges. A mode's diffusivity sums its couplings to the others by the heat flux, and we gave that sum's delta function a Gaussian's standard deviation of 1.4 meV, which is four spacings of the lower half of the modes. The modes have Bose–Einstein statistics, and the structure is frozen at every temperature. Anharmonicity, the long free paths of sound waves, any electrons' heat and a film's interfaces are left out.", "known_error": "It usually reads low, and it failed its check on films. For about 55 bulk oxide glasses at room temperature, it gave a median 0.8 of the measured value, and 0.65 to 1.1 for eight in ten. About a quarter of those were measured as diffusivities, which we multiplied by our own heat capacities. For 19 oxide and nitride films the median was 0.8 too, but that range was 0.5 to 1.6, and it predicted the changes between one laboratory's films no better than assuming none. In–Zn and In–Ga–Zn oxides read 0.45 to 0.75, and no oxide of Hf or Zr could be checked. Other temperatures are nearly unchecked, and the cold values can be much lower still, as Si₃N₄'s was at 100 K.", "at_300_k_w_per_m_k": 0.973, "along_x_y_and_z_at_300_k_w_per_m_k": [1.03, 0.952, 0.935], "by_temperature_w_per_m_k": {"100 K": 0.441, "150 K": 0.64, "200 K": 0.787, "250 K": 0.894, "300 K": 0.973, "400 K": 1.07, "500 K": 1.13, "600 K": 1.17}}, "dielectric_response": {"method": "Perturbation theory in r²SCAN+rVV10 by our DFT code, on a shifted 2×2×2 mesh, with the ions' part from the harmonic modes at Γ. One soft mode can dominate that part in a cell.", "known_error": "These weren't themselves checked against measurements. In 356 oxide cells both constants were a median 2% above those of a method in VASP, whose static constant erred by about 25% against measured oxides. That one was 1.6 to 1.8 times too high for five of nine films with much La or Zr, and only 0.4 to 0.6 of the four highest measured constants, those of Nb₂O₅, SrTa₂O₆, LaLuO₃ and a bismuth borate.", "electronic_dielectric_constant": 2.78, "static_dielectric_constant": 7.41, "mean_born_charges_e": {"Al": 2.73, "O": -1.78, "P": 3.52, "Zn": 2.06}}, "run_times": ["r²SCAN+rVV10 relaxation, perturbation theory with a field and Allen–Feldman sums in our DFT code (102 atoms): 437 s on 16 vCPUs (AMD EPYC)."]}